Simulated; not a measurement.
{"formula": "WMoTeSe3", "space_group": "P-6m2", "property": "infrared spectrum", "method": {"name": "r²SCAN+rVV10, from the harmonic vibrations at Γ and the Born charges, with the response to a field in r²SCAN", "program": "dft", "known_error": "In our tests of r²SCAN on 200 measured infrared and Raman lines of 41 crystals, half of the frequencies were within 1.6% and nine in ten within 7%, soft ones worst, but no intensity was compared with a measurement."}, "notes": ["By symmetry, the optical modes are 5A1′ + 5E″, seen in Raman spectra alone; 6A2″, seen in infrared spectra alone; and 6E′, seen in both Raman and infrared spectra.", "Only a few kinds of bond are examined in naming a mode's motion, so it may also stretch others.", "The lines are at their harmonic, transverse frequencies. Stability away from Γ wasn't calculated. Intensities are areas, averaged over directions and for a mole of the formula as it's written. A relative one has the largest as 100, and is null where symmetry forbids the line. Brackets give the direction of the field that is absorbed. Only the main shares of the kinetic energy are given.", "The values leave out spin–orbit coupling.", "The remaining notes are on the crystal's structure and ground state.", "Without spin–orbit coupling, a narrow gap in r²SCAN+rVV10 of a compound of Sb, Te, Hg or Tl can be too wide as well as too narrow."], "caution": "Some of these results are doubtful; see the notes after them.", "values": {"infrared_active_lines": 12, "strongest_line_cm-1": 242, "its_intensity_km_per_mol": 138, "total_intensity_km_per_mol": 228, "highest_polar_longitudinal_frequency_cm-1": 350, "lines": [{"frequency_cm-1": 16, "symmetry": "E″", "relative_intensity": null, "raman_active": true, "kinetic_energy": "W 54%, Se 46%"}, {"frequency_cm-1": 17, "symmetry": "E′ (⊥ c)", "relative_intensity": 0, "raman_active": true, "kinetic_energy": "Te 38%, Mo 32%, Se 30%"}, {"frequency_cm-1": 23, "symmetry": "E′ (⊥ c)", "relative_intensity": 0, "raman_active": true, "kinetic_energy": "Se 42%, W 25%, Mo 18%"}, {"frequency_cm-1": 26, "symmetry": "A1′", "relative_intensity": null, "raman_active": true, "kinetic_energy": "W 54%, Se 46%"}, {"frequency_cm-1": 28, "symmetry": "A2″ (∥ c)", "relative_intensity": 0, "raman_active": false, "kinetic_energy": "Te 43%, Mo 30%, Se 25%"}, {"frequency_cm-1": 39, "symmetry": "A2″ (∥ c)", "relative_intensity": 0, "raman_active": false, "kinetic_energy": "Se 46%, W 24%, Mo 20%"}, {"frequency_cm-1": 120, "symmetry": "E″", "relative_intensity": null, "raman_active": true, "kinetic_energy": "Te 100%"}, {"frequency_cm-1": 166, "symmetry": "E″", "relative_intensity": null, "raman_active": true, "kinetic_energy": "Se 100%"}, {"frequency_cm-1": 173, "symmetry": "E′ (⊥ c)", "relative_intensity": 0, "raman_active": true, "kinetic_energy": "Se 100%", "motion": "stretches W–Se"}, {"frequency_cm-1": 173, "symmetry": "E″", "relative_intensity": null, "raman_active": true, "kinetic_energy": "Se 100%", "motion": "stretches W–Se"}, {"frequency_cm-1": 177, "symmetry": "A1′", "relative_intensity": null, "raman_active": true, "kinetic_energy": "Te 100%"}, {"frequency_cm-1": 242, "symmetry": "E′ (⊥ c)", "relative_intensity": 100, "raman_active": true, "kinetic_energy": "Mo 72%, Te 27%"}, {"frequency_cm-1": 243, "symmetry": "E″", "relative_intensity": null, "raman_active": true, "kinetic_energy": "Se 54%, W 46%", "motion": "stretches W–Se"}, {"frequency_cm-1": 243, "symmetry": "E′ (⊥ c)", "relative_intensity": 25, "raman_active": true, "kinetic_energy": "Se 54%, W 46%", "motion": "stretches W–Se"}, {"frequency_cm-1": 244, "symmetry": "A1′", "relative_intensity": null, "raman_active": true, "kinetic_energy": "Se 100%", "motion": "stretches Mo–Se"}, {"frequency_cm-1": 251, "symmetry": "A2″ (∥ c)", "relative_intensity": 0, "raman_active": false, "kinetic_energy": "Se 100%", "motion": "stretches W–Se"}, {"frequency_cm-1": 251, "symmetry": "A1′", "relative_intensity": null, "raman_active": true, "kinetic_energy": "Se 100%", "motion": "stretches W–Se"}, {"frequency_cm-1": 281, "symmetry": "E′ (⊥ c)", "relative_intensity": 29, "raman_active": true, "kinetic_energy": "Mo 62%, Se 38%", "motion": "stretches Mo–Se"}, {"frequency_cm-1": 297, "symmetry": "A2″ (∥ c)", "relative_intensity": 4, "raman_active": false, "kinetic_energy": "Mo 72%, Te 27%"}, {"frequency_cm-1": 303, "symmetry": "A2″ (∥ c)", "relative_intensity": 4, "raman_active": false, "kinetic_energy": "Se 53%, W 45%", "motion": "stretches W–Se"}, {"frequency_cm-1": 303, "symmetry": "A1′", "relative_intensity": null, "raman_active": true, "kinetic_energy": "Se 54%, W 46%", "motion": "stretches W–Se"}, {"frequency_cm-1": 349, "symmetry": "A2″ (∥ c)", "relative_intensity": 4, "raman_active": false, "kinetic_energy": "Mo 62%, Se 38%", "motion": "stretches Mo–Se"}]}, "structure": {"cell": {"a": 3.356, "c": 26.845}, "sites": [["W", "2g", 0, 0, 0.2426], ["Mo", "1c", "1/3", "2/3", 0], ["Mo", "1d", "1/3", "2/3", 0.5], ["Te", "2g", 0, 0, 0.4304], ["Se", "2g", 0, 0, 0.0611], ["Se", "2h", "1/3", "2/3", 0.1813], ["Se", "2h", "1/3", "2/3", 0.304]], "relaxed_in": "r²SCAN+rVV10", "starting_structure": "a calculated one from the Alexandria database"}, "ground_state": {"method": "r²SCAN+rVV10", "program": "dft", "energy_above_hull_meV_per_atom": 26, "magnetic_order": "none"}, "notes_on_the_results": {"notes": ["The Born charges, as means over directions and each element's atoms, are −0.93 for W, −1.88 for Mo, 1.22 for Te and 0.53 for Se. A line's dipole needn't follow from the mean Born charges, since their principal values run from −3.25 to −0.82 for Mo and from 0.40 to 1.62 for Te.", "The lowest vibration at Γ, at 16 cm⁻¹, is too near zero to tell whether the crystal would distort."]}, "run_times": {"this_property": ["r²SCAN+rVV10 finite-difference Γ-point phonons with their ground state (12 atoms, 242 k-points): 4.2 min on 16 vCPUs (Intel Xeon).", "r²SCAN DFPT permittivity and Born charges with their ground state (12 atoms, 242 k-points, further k-points of its own for the field's response): 70 s on 16 vCPUs (Intel Xeon).", "Together these used 85 vCPU-minutes."]}}